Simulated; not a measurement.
{"formula": "Ti2Se", "space_group": "C2/m", "property": "relaxed structure and formation energy", "method": {"name": "r²SCAN", "program": "dft", "known_error": "On compounds other than oxides and halides in our tests, it missed measured formation enthalpies by 0.06 eV per atom and volumes by 1.6% on average. Its competing phases and elements may have used any of our builds. Put on one zero, their energies agreed within 0.13 meV per atom in nine of ten, but about one magnetic run in fifty ended in another state."}, "notes": ["A learned potential took the relaxation's first steps, and DFT finished it. No distortion of lower symmetry was looked for, except any that an order of spins or orbitals brings, so the crystal may be unstable against one.", "The hull is built from a list of measured and predicted phases of these elements, in the same method. Most of those were relaxed by a learned potential and then loosely by DFT, which in a few left the potential's cell as it was.", "In our tests the cohesive energies of 22 transition metals missed by 0.4 eV per atom on average, and a compound carries its elements' errors in proportion.", "The states at the Fermi level are averaged over about 0.1 eV.", "A label such as Ti1 counts that element's sites, in the structure's order.", "The formation energy is relative to ω-Ti (lower in r²SCAN than its usual form) and trigonal Se.", "r²SCAN can give a metal moments that are too large, or that the real one lacks, and can choose the wrong order."], "caution": "Some of these results are doubtful; see the notes after them.", "structure": {"cell": {"a": 13.922, "b": 3.445, "c": 9.168, "beta": 90.38}, "sites": [["Ti", "4i", 0.0812, 0, 0.4128], ["Ti", "4i", 0.2101, 0, 0.1226], ["Ti", "4i", 0.2632, 0, 0.6159], ["Ti", "4i", 0.404, 0, 0.3471], ["Se", "4i", 0.1519, 0, 0.8558], ["Se", "4i", 0.421, 0, 0.7987]], "relaxed_in": "r²SCAN", "before_relaxation": {"source": "a calculated one from the Alexandria database", "space_group": "C2/m", "cell": {"a": 13.898, "b": 3.431, "c": 9.171, "beta": 90.66}, "sites": [["Ti", "4i", 0.086, 0, 0.4205], ["Ti", "4i", 0.2152, 0, 0.1261], ["Ti", "4i", 0.2541, 0, 0.617], ["Ti", "4i", 0.4082, 0, 0.3383], ["Se", "4i", 0.145, 0, 0.8636], ["Se", "4i", 0.4164, 0, 0.7937]]}}, "values": {"formation_energy_eV_per_atom": -0.896, "energy_above_hull_meV_per_atom": 31, "cohesive_energy_eV_per_atom": 4.86, "band_gap_eV": 0.0, "states_at_fermi_level_per_eV_per_atom": 0.59, "unenhanced_sommerfeld_coefficient_mJ_per_K2_per_mol_of_atoms": 1.38, "density_g_per_cm3": 5.28, "volume_Å3_per_atom": 18.32, "magnetic_order": "antiferromagnetic", "kind_of_order_is_decided_in_this_method": false, "net_moment_μB_per_formula_unit": 0.0, "dimensions_of_bonding": 3, "is_polar": false, "nearest_neighbours_Å": {"Ti–Se": 2.57}, "neighbours": {"Ti1": "2 Se at 2.59 Å and 11 Ti at 2.78 to 3.44 Å", "Ti2": "5 Se (1 at 2.57, 2 at 2.59 and 2 at 2.61 Å) and 8 Ti at 2.97 to 3.44 Å", "Ti3": "2 Se at 2.70 and 2.75 Å and 12 Ti at 2.76 to 3.44 Å", "Ti4": "3 Se (2 at 2.65 and 1 at 2.79 Å) and 10 Ti at 2.80 to 3.44 Å", "Se1": "6 Ti at 2.57 to 2.70 Å", "Se2": "6 Ti at 2.59 to 2.79 Å"}, "lowest_mixture_of_other_formulas": [{"formula": "Ti45Se16", "space_group": "C2/m", "share_of_atoms": 0.61, "formation_energy_eV_per_atom": -0.739, "structure_is_from": "the Materials Project"}, {"formula": "Ti5Se4", "space_group": "I4/m", "share_of_atoms": 0.39, "formation_energy_eV_per_atom": -1.177, "structure_is_from": "the Materials Project"}], "energy_above_that_mixture_meV_per_atom": 14}, "measured": ["Measured on Ti2Se (Pnnm): volume 16.46 Å³/atom (diffraction)."], "notes_on_the_results": {"notes": ["Through its 2 to 5 Se, each Ti shares edges with 1 to 8 Ti, and corners with 6 to 13 Ti (Ti–Se–Ti 63 to 139°).", "The crystal lies 31 meV per atom above another structure of this formula, a measured one (COD 8103791) in space group Pnnm. That structure has a formation energy of −0.927 eV per atom and 16.2 Å³ per atom, and is listed with 36 atoms in its primitive cell. On its own mesh of k-points, that structure's gap is zero in r²SCAN.", "The magnetic order is undecided, since the lowest states are too close to rank with confidence.", "In its magnetic order, a distortion strains the crystal by up to 0.3% and shifts atoms by up to 0.02 Å, which is averaged out in the structure that is given."]}, "run_times": {"relaxation_and_ground_state": ["The learned potential PET-MAD, first guess at the structure, which DFT may not use (12 atoms): 10 s on 4 vCPUs (Intel Xeon).", "r²SCAN single point (12 atoms, 40 k-points, spin-polarised): 15 s on 4 vCPUs (AMD EPYC).", "r²SCAN single point, 32 runs: from 7 s (12 atoms, 225 k-points, light settings) to 2.1 min (24 atoms, 144 k-points, spin-polarised, light settings) on 16 vCPUs (AMD EPYC), summing to 23 min.", "r²SCAN relaxation, 3 runs (spin-polarised): from 51 s (12 atoms, 180 k-points, 8 steps) to 87 s (12 atoms, 180 k-points, 9 steps) on 16 vCPUs (AMD EPYC), summing to 3.3 min.", "r²SCAN single point, 4 runs (spin-polarised, light settings): from 62 s (24 atoms, 120 k-points) to 3.5 min (12 atoms, 225 k-points) on 16 vCPUs (AMD EPYC), summing to 8.8 min.", "r²SCAN single point with band energies (24 atoms, 240 k-points, bands at 304 k-points, spin-polarised): 3.6 min on 16 vCPUs (AMD EPYC).", "Together these used 10 vCPU-hours."]}}